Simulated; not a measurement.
{"formula": "RbBiSnS3", "space_group": "P2_1/m", "property": "refractive index and optical absorption", "method": {"name": "r²SCAN+rVV10 by independent particles, moved to HSE06's gap, without excitons, local fields, phonons or spin–orbit coupling", "program": "dft", "known_error": "In our tests on 54 crystals with direct gaps over 1.2 eV, it missed the refractive index measured below the gap by 3% on average, while Abbe numbers were about a quarter too high, and absorption near the edge was often only half the measured."}, "notes": ["Local fields would lower the index and the absorption most for light polarised perpendicular to its layers. In our tests on four layered semiconductors, that index less the one within the layers was 0.2 to 0.6 too high, so a large birefringence may be half the real one, and a small one many times too small or of the wrong sign. If p, d or f levels of Bi form a band edge, spin–orbit coupling mixes them, which can brighten a weak or forbidden transition, though not one that parity forbids, and can shrink the spread between polarisations.", "The onsets share the error of HSE06's gap. In our tests on 56 compounds of Tl, Pb or Bi, HSE06 without spin–orbit coupling missed the measured gap by 0.5 eV on average, and was usually too wide.", "Coordinates of k are in the reciprocal axes of the conventional cell.", "The remaining notes are on the crystal's structure and ground state.", "Without spin–orbit coupling, the gap in r²SCAN+rVV10 of a compound of Pb, Bi or Po can be far wider than the real one, as it is in PbTe and Bi₂Te₃.", "With spin–orbit coupling a gap in r²SCAN+rVV10 is usually too narrow, so it needn't be nearer the real one than the gap without."], "caution": "Some of these results are doubtful; see the notes after them.", "structure": {"cell": {"a": 7.904, "b": 3.993, "c": 11.703, "beta": 107.71}, "sites": [["Rb", "2e", 0.0866, 0.25, 0.1851], ["Bi", "2e", 0.5716, 0.25, 0.1514], ["Sn", "2e", 0.2906, 0.25, 0.5428], ["S", "2e", 0.2636, 0.25, 0.9507], ["S", "2e", 0.5664, 0.25, 0.7334], ["S", "2e", 0.8511, 0.25, 0.3727]], "relaxed_in": "r²SCAN+rVV10", "starting_structure": "a calculated one from the Alexandria database"}, "values": {"refractive_index_at_long_wavelengths": 2.7, "electronic_permittivity": 7.29, "refractive_index_at_589_nm": 3.06, "refractive_index_at_589_nm_by_polarisation": {"at 10° from a": 2.96, "along b": 3.08, "nearly perpendicular to the ab plane": 3.15}, "birefringence_at_long_wavelengths": 0.139, "birefringence_at_589_nm": 0.187, "abbe_number": null, "onset_of_direct_absorption_at_1_per_μm_eV": 2.22, "onset_above_band_gap_eV": 0.33, "onset_of_direct_absorption_at_10_per_μm_eV": 2.88, "direct_absorption_at_589_nm_per_μm": 0, "efficiency_of_an_ideal_solar_cell_0.5_μm_thick_by_direct_absorption_percent": 14.9}, "ground_state": {"method": "r²SCAN+rVV10", "program": "dft", "energy_above_hull_meV_per_atom": 34, "magnetic_order": "none"}, "notes_on_the_results": {"notes": ["Every transition is moved up by 0.36 eV, which makes the least direct gap 2.12 eV, as in HSE06. The band gap in HSE06 is 1.89 eV, and without phonons nothing is absorbed between the two.", "The transition across r²SCAN+rVV10's least direct gap, at a point near k = (0.29, 0, 0.24), is weak: its Kane energy 2|p|²/m is 0.14 eV, as a mean over polarisations. The first transition at that point whose mean Kane energy is 1 eV or more lies 0.91 eV higher.", "Some polarisation reaches 1 per μm at 2.16 eV, and at 2.42 eV all of them do, a spread of 0.26 eV. The first polarisation lies nearly perpendicular to the bc plane and the last along b, 90° apart.", "Up to 9 eV, the mean ε₂, smoothed by 0.1 eV, has peaks of 15 at 4.3 eV and 12 at 5.3 eV.", "The mean index rises by 0.3586 from 656 to 486 nm, for an Abbe number of 5.8, which doesn't count, since the crystal absorbs at or near those wavelengths.", "Sunlight (AM1.5G) offers 17.2 mA/cm² above the band gap of 1.89 eV, of which a film 500 nm thick on a mirror, with no reflection at its front, absorbs 10.3 by direct transitions. With only the radiative loss of a perfect absorber with that gap, a film's efficiency would be 14.9%.", "Spin–orbit coupling, which is left out, narrows the least direct gap by 0.42 eV, and may move the onsets by as much. The absorption at 589 nm could then be much stronger. A solar cell's efficiency could be far from this one.", "The remaining notes are on the crystal's structure and ground state.", "The crystal's relaxation moved far from the starting structure."]}, "run_times": {"this_property": ["HSE06 single point with band energies (12 atoms, 30 k-points, bands at 8 k-points): 15 s on 16 vCPUs (AMD EPYC).", "r²SCAN+rVV10 single point with independent-particle optics (12 atoms, 48 k-points, 24-point k-mesh for the optics, 119 bands, k·p interpolation between the k-points): 56 s on 4 vCPUs (AMD EPYC).", "r²SCAN+rVV10 single point with independent-particle optics (12 atoms, 48 k-points, 1 k-point for the optics, 23 empty bands): 24 s on 4 vCPUs (AMD EPYC).", "Together these used 9.3 vCPU-minutes."]}}